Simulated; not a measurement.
{"material": "CoSn₂ on Si(110)", "family": "metallic compounds on silicon and germanium", "design": {"semiconductor": "Si", "face": "(110)", "contact": "CoSn2"}, "name": "CoSn₂ on Si(110)", "semiconductor": "Si", "semiconductor_face": "(110)", "contact": "CoSn2", "contact_structure": "relaxed from COD 1524261", "contact_space_group": "I4/mcm", "spin": "none, so any magnetic order is left out", "terminating_element": null, "segregated_element": null, "method": "Periodic cells of alternating semiconductor and contact, each with two interfaces and its own orientation of the contact, which takes the strain. The learned potential PET-MAD chose each cell's endings and arrangement. Our DFT code then relaxed all but the semiconductor's middle in r²SCAN (PAW, 480 eV). A barrier joins r²SCAN's Fermi level to the bulk's HSE06 band edges through the electrostatic potential in that middle, with spin–orbit coupling in the valence edge. It and the interface energy are means of the cell's two interfaces. The interface energy is against the bulk semiconductor and the strained contact, whose strain energy is the learned potential's, at the chemical potentials given, and against the pure element for any added atoms. A relaxation has settled once its forces are under 0.12 eV/Å and the next step promises under 0.03 eV, or once they are under 0.35 eV/Å and two steps have gained under 0.03 eV.", "check_against_measurements": {"summary": "This method failed its comparison with measurements on such contacts. Against published barriers of 12 compound contacts on Si and Ge, half of them sputtered nitrides and most with one reading, it was 0.30 eV off (root mean square). The difference between two contacts was 0.36 eV off, which is worse than the 0.26 eV of predicting none, and had the right sign in only 7 of 18 pairs that differ by 0.2 eV or more. Three of the nitrides, including the worst miss, had an amorphous layer at the interface, which the calculation lacks, but it fails without them too. SiGe and interface energies are unchecked. So these values are this method's, and aren't known to be a real contact's.", "properties": {}}, "notes": ["every interface is clean and at 0 K; the search lets the outer 3 to 4 Å of each crystal mix, which for a reactive metal can take up most or all of the contact, as that may be only 11 Å thick", "the search is short and can miss the lowest arrangement, and the barriers have no image lowering or band bending", "the k-mesh is shifted to leave out the zone's centre, so states at a band's very edge aren't sampled; a negative barrier means that the Fermi level lies in the band, and its size is rough", "VASP supplied the band edges' small steps from the k-mesh to the true extrema, and the spin–orbit shift"], "electron_barrier_eV": 0.59, "hole_barrier_eV": 0.53, "hse06_band_gap_eV": 1.12, "interface_energy_J_per_m2": 0.68, "values_are": "means over the cells", "cells_without_a_result": 0, "barrier_standard_error_eV": 0.1, "barrier_standard_error_is": "from the 0.14 eV by which such a contact's cells usually scatter", "chemical_potentials_against_the_elements_eV": {"Si": 0.0, "Co": 0.03, "Sn": 0.03}, "cells": [{"contact_face": "(100)", "contact_strains_percent": [1.6, 0.2], "area_angstrom2": 104.6, "formula": "Co32Si130Sn48", "electron_barrier_eV": 0.56, "hole_barrier_eV": 0.56, "interface_energy_J_per_m2": 0.72, "k_mesh": [6, 2, 1], "largest_force_eV_per_angstrom": 0.09, "relaxation_settled": true, "thickest_mixed_layer_angstrom": 0.9, "contact_atoms": 80, "contact_atoms_over_3.6_angstrom_from_the_semiconductors": 43, "structure_from_the_learned_potential": {"lattice_angstrom": [[0.0, 5.44, 0.0], [-19.232, 0.0, 0.0], [-6.433, 2.695, 38.416]], "species": ["Co", "Co", "Co", "Co", "Co", "Co", "Sn", "Sn", "Sn", "Sn", "Sn", "Sn", "Sn", "Sn", "Sn", "Sn", "Sn", "Sn", "Co", "Co", "Co", "Co", "Co", "Co", "Si", "Si", "Si", "Si", "Si", "Si", "Si", "Si", "Si", "Si", "Co", "Si", "Si", "Si", "Si", "Si", "Si", "Si", "Si", "Si", "Si", "Si", "Si", "Si", "Si", "Si", "Si", "Si", "Si", "Si", "Si", "Si", "Si", "Si", "Si", "Si", "Si", "Si", "Si", "Si", "Si", "Si", "Si", "Si", "Si", "Si", "Si", "Si", "Si", "Si", "Si", "Si", "Si", "Si", "Si", "Si", "Si", "Si", "Si", "Si", "Si", "Si", "Si", "Si", "Si", "Si", "Si", "Si", "Si", "Si", "Si", "Si", "Si", "Si", "Si", "Si", "Si", "Si", "Si", "Si", "Si", "Si", "Si", "Si", "Si", "Si", "Si", "Si", "Si", "Si", "Si", "Si", "Si", "Si", "Si", "Si", "Si", "Si", "Si", "Si", "Si", "Si", "Si", "Si", "Si", "Si", "Si", "Si", "Si", "Si", "Si", "Si", "Si", "Si", "Si", "Si", "Si", "Si", "Si", "Si", "Si", "Co", "Si", "Si", "Si", "Si", "Si", "Si", "Si", "Si", "Si", "Si", "Co", "Co", "Co", "Co", "Co", "Co", "Sn", "Sn", "Sn", "Sn", "Sn", "Sn", "Sn", "Sn", "Sn", "Sn", "Sn", "Sn", "Co", "Co", "Co", "Co", "Co", "Co", "Sn", "Sn", "Sn", "Sn", "Sn", "Sn", "Sn", "Sn", "Sn", "Sn", "Sn", "Sn", "Co", "Co", "Co", "Co", "Co", "Co", "Sn", "Sn", "Sn", "Sn", "Sn", "Sn", "Sn", "Sn", "Sn", "Sn", "Sn", "Sn"], "cartesian_positions_angstrom": [[-0.685, 0.786, -16.1], [-13.487, 0.896, -16.043], [-7.073, 0.824, -16.127], [-0.708, 3.508, -16.037], [-7.048, 3.546, -16.086], [-13.503, 3.603, -15.825], [-17.874, 4.892, -15.135], [-2.749, 2.095, -15.173], [-9.126, 2.324, -15.107], [-11.36, 4.972, -15.099], [-4.95, 4.731, -15.101], [-15.624, 2.275, -14.919], [-5.95, 1.968, -14.023], [-8.081, 5.083, -13.973], [-14.395, 5.102, -13.827], [-1.641, 4.758, -13.742], [-12.414, 2.326, -13.639], [-19.108, 2.098, -13.554], [-10.27, 0.97, -13.252], [-3.743, 0.623, -13.269], [-16.888, 0.772, -13.127], [-17.054, 3.58, -13.075], [-10.094, 3.719, -13.089], [-3.865, 3.271, -13.117], [-18.596, 4.914, -12.106], [-2.338, 1.978, -12.094], [-11.476, 5.02, -11.961], [-15.869, 4.834, -11.642], [-7.928, 3.952, -11.594], [-9.65, 2.236, -11.566], [-16.197, 2.22, -11.541], [-5.773, 2.934, -11.583], [-4.142, 4.744, -11.567], [-13.878, 2.813, -11.362], [-13.59, 5.072, -11.194], [-19.098, 0.118, -9.823], [-1.869, 1.418, -9.794], [-7.766, 5.429, -9.714], [-5.808, 1.421, -9.718], [-11.656, 5.357, -9.58], [-17.144, 1.438, -9.534], [-13.44, 1.411, -9.538], [-9.729, 1.282, -9.487], [-3.82, 0.131, -9.472], [-15.316, 5.396, -9.424], [-19.2, 4.168, -7.837], [-1.878, 2.774, -7.827], [-7.695, 4.109, -7.735], [-5.8, 2.724, -7.733], [-11.557, 4.023, -7.658], [-9.609, 2.727, -7.653], [-3.853, 4.068, -7.688], [-17.315, 2.769, -7.643], [-13.46, 2.676, -7.578], [-15.36, 4.02, -7.574], [-13.449, 1.31, -5.707], [-9.604, 1.354, -5.751], [-5.766, 1.365, -5.791], [-1.906, 1.403, -5.839], [-17.333, 1.365, -5.759], [-11.522, -0.015, -5.762], [-7.685, -0.001, -5.78], [-3.83, 0.011, -5.776], [-0.013, -0.001, -5.815], [-15.398, 0.016, -5.732], [-11.539, 4.08, -3.846], [-7.693, 4.08, -3.846], [-3.846, 4.08, -3.846], [0.0, 4.08, -3.846], [-15.386, 4.08, -3.846], [-9.616, 2.72, -3.846], [-5.77, 2.72, -3.846], [-1.923, 2.72, -3.846], [-17.309, 2.72, -3.846], [-13.462, 2.72, -3.846], [-9.616, 1.36, -1.923], [-5.77, 1.36, -1.923], [-1.923, 1.36, -1.923], [-17.309, 1.36, -1.923], [-13.462, 1.36, -1.923], [-7.693, 0.0, -1.923], [-3.846, 0.0, -1.923], [-19.232, 0.0, -1.923], [-15.386, 0.0, -1.923], [-11.539, 0.0, -1.923], [-7.693, 4.08, 0.0], [-3.846, 4.08, 0.0], [0.0, 4.08, 0.0], [-15.386, 4.08, 0.0], [-11.539, 4.08, 0.0], [-5.77, 2.72, 0.0], [-1.923, 2.72, 0.0], [-17.309, 2.72, 0.0], [-13.462, 2.72, 0.0], [-9.616, 2.72, 0.0], [-5.77, 1.36, 1.923], [-1.923, 1.36, 1.923], [-17.309, 1.36, 1.923], [-13.462, 1.36, 1.923], [-9.616, 1.36, 1.923], [-3.846, 0.0, 1.923], [-19.232, 0.0, 1.923], [-15.386, 0.0, 1.923], [-11.539, 0.0, 1.923], [-7.693, 0.0, 1.923], [-3.846, 4.08, 3.846], [0.0, 4.08, 3.846], [-15.386, 4.08, 3.846], [-11.539, 4.08, 3.846], [-7.693, 4.08, 3.846], [-1.923, 2.72, 3.846], [-17.309, 2.72, 3.846], [-13.462, 2.72, 3.846], [-9.616, 2.72, 3.846], [-5.77, 2.72, 3.846], [-1.912, 1.398, 5.839], [-17.342, 1.36, 5.758], [-13.459, 1.306, 5.706], [-9.612, 1.349, 5.748], [-5.772, 1.36, 5.789], [-0.02, -0.007, 5.819], [-15.408, 0.011, 5.734], [-11.531, -0.019, 5.764], [-7.691, -0.005, 5.78], [-3.836, 0.007, 5.778], [-15.379, 4.011, 7.574], [-13.478, 2.67, 7.577], [-17.331, 2.755, 7.648], [-3.863, 4.059, 7.687], [-9.621, 2.717, 7.65], [-11.573, 4.011, 7.654], [-5.81, 2.714, 7.732], [-7.706, 4.097, 7.729], [-1.89, 2.764, 7.83], [-19.213, 4.158, 7.84], [-15.34, 5.383, 9.428], [-3.835, 0.115, 9.477], [-9.745, 1.259, 9.473], [-13.465, 1.394, 9.531], [-17.167, 1.426, 9.544], [-11.676, 5.343, 9.575], [-5.823, 1.404, 9.714], [-7.78, 5.411, 9.709], [-1.884, 1.402, 9.795], [-19.116, 0.101, 9.833], [-13.616, 5.054, 11.193], [-13.9, 2.791, 11.36], [-4.157, 4.721, 11.57], [-5.791, 2.917, 11.577], [-16.219, 2.208, 11.556], [-7.951, 3.923, 11.576], [-9.677, 2.209, 11.549], [-15.895, 4.824, 11.648], [-11.502, 4.993, 11.95], [-2.348, 1.962, 12.096], [-18.616, 4.899, 12.121], [-3.876, 3.253, 13.122], [-10.114, 3.694, 13.068], [-17.07, 3.575, 13.095], [-16.913, 0.762, 13.143], [-3.752, 0.604, 13.272], [-10.292, 0.941, 13.235], [-19.123, 2.09, 13.559], [-12.435, 2.3, 13.625], [-1.66, 4.737, 13.758], [-14.431, 5.074, 13.832], [-8.096, 5.056, 13.945], [-5.957, 1.942, 14.011], [-15.651, 2.264, 14.938], [-4.953, 4.704, 15.104], [-9.147, 2.293, 15.081], [-11.385, 4.947, 15.078], [-2.755, 2.07, 15.183], [-17.902, 4.892, 15.162], [-13.514, 3.587, 15.84], [-7.063, 3.503, 16.057], [-0.727, 3.496, 16.053], [-7.081, 0.78, 16.092], [-13.533, 0.881, 16.028], [-0.705, 0.778, 16.155], [-11.399, 2.214, 17.033], [-4.954, 2.117, 17.183], [-17.811, 2.18, 17.056], [-9.224, 4.888, 17.119], [-2.804, 4.834, 17.149], [-15.654, 4.932, 17.067], [-12.458, 4.914, 18.104], [-6.006, 4.85, 18.195], [-18.859, 4.888, 18.224], [-14.605, 2.215, 18.091], [-8.173, 2.154, 18.166], [-1.764, 2.145, 18.242], [-10.308, 0.807, 19.17], [-3.888, 0.767, 19.266], [-16.746, 0.845, 19.204], [-10.311, 3.512, 19.168], [-3.9, 3.503, 19.258], [-16.709, 3.563, 19.173], [-8.173, 4.853, 20.221], [-1.783, 4.903, 20.333], [-14.6, 4.913, 20.201], [-6.028, 2.129, 20.255], [-18.842, 2.209, 20.276], [-12.439, 2.161, 20.189], [-9.232, 2.115, 21.294], [-2.82, 2.176, 21.37], [-15.64, 2.199, 21.249], [-11.378, 4.859, 21.223], [-4.981, 4.863, 21.4], [-17.802, 4.951, 21.358]]}, "structure_relaxed_in_r2scan": {"lattice_angstrom": [[0.0, 5.44, 0.0], [-19.232, 0.0, 0.0], [-6.426, 2.694, 38.433]], "species": ["Co", "Co", "Co", "Co", "Co", "Co", "Sn", "Sn", "Sn", "Sn", "Sn", "Sn", "Sn", "Sn", "Sn", "Sn", "Sn", "Sn", "Co", "Co", "Co", "Co", "Co", "Co", "Si", "Si", "Si", "Si", "Si", "Si", "Si", "Si", "Si", "Si", "Co", "Si", "Si", "Si", "Si", "Si", "Si", "Si", "Si", "Si", "Si", "Si", "Si", "Si", "Si", "Si", "Si", "Si", "Si", "Si", "Si", "Si", "Si", "Si", "Si", "Si", "Si", "Si", "Si", "Si", "Si", "Si", "Si", "Si", "Si", "Si", "Si", "Si", "Si", "Si", "Si", "Si", "Si", "Si", "Si", "Si", "Si", "Si", "Si", "Si", "Si", "Si", "Si", "Si", "Si", "Si", "Si", "Si", "Si", "Si", "Si", "Si", "Si", "Si", "Si", "Si", "Si", "Si", "Si", "Si", "Si", "Si", "Si", "Si", "Si", "Si", "Si", "Si", "Si", "Si", "Si", "Si", "Si", "Si", "Si", "Si", "Si", "Si", "Si", "Si", "Si", "Si", "Si", "Si", "Si", "Si", "Si", "Si", "Si", "Si", "Si", "Si", "Si", "Si", "Si", "Si", "Si", "Si", "Si", "Si", "Si", "Co", "Si", "Si", "Si", "Si", "Si", "Si", "Si", "Si", "Si", "Si", "Co", "Co", "Co", "Co", "Co", "Co", "Sn", "Sn", "Sn", "Sn", "Sn", "Sn", "Sn", "Sn", "Sn", "Sn", "Sn", "Sn", "Co", "Co", "Co", "Co", "Co", "Co", "Sn", "Sn", "Sn", "Sn", "Sn", "Sn", "Sn", "Sn", "Sn", "Sn", "Sn", "Sn", "Co", "Co", "Co", "Co", "Co", "Co", "Sn", "Sn", "Sn", "Sn", "Sn", "Sn", "Sn", "Sn", "Sn", "Sn", "Sn", "Sn"], "cartesian_positions_angstrom": [[-0.693, 0.801, -16.085], [-13.501, 0.88, -16.039], [-7.101, 0.812, -16.113], [-0.73, 3.52, -16.061], [-7.042, 3.534, -16.091], [-13.504, 3.582, -15.83], [-17.884, 4.9, -15.12], [-2.756, 2.107, -15.171], [-9.138, 2.304, -15.104], [-11.38, 4.957, -15.093], [-4.964, 4.75, -15.078], [-15.634, 2.262, -14.913], [-5.961, 1.99, -14.049], [-8.096, 5.045, -13.965], [-14.403, 5.078, -13.838], [-1.66, 4.781, -13.757], [-12.434, 2.284, -13.625], [-19.113, 2.122, -13.54], [-10.268, 0.931, -13.249], [-3.773, 0.658, -13.237], [-16.901, 0.779, -13.105], [-17.034, 3.609, -13.067], [-10.131, 3.686, -13.114], [-3.873, 3.263, -13.12], [-18.62, 4.922, -12.128], [-2.326, 2.004, -12.09], [-11.461, 4.973, -11.955], [-15.852, 4.843, -11.648], [-7.882, 3.942, -11.58], [-9.631, 2.229, -11.593], [-16.195, 2.236, -11.541], [-5.745, 2.889, -11.566], [-4.121, 4.722, -11.568], [-13.859, 2.818, -11.382], [-13.578, 5.077, -11.207], [-19.1, 0.109, -9.819], [-1.87, 1.422, -9.782], [-7.762, 5.423, -9.71], [-5.799, 1.4, -9.699], [-11.646, 5.351, -9.587], [-17.16, 1.456, -9.54], [-13.446, 1.403, -9.541], [-9.728, 1.295, -9.505], [-3.812, 0.108, -9.47], [-15.325, 5.408, -9.424], [-19.202, 4.169, -7.829], [-1.874, 2.766, -7.815], [-7.696, 4.103, -7.736], [-5.8, 2.72, -7.733], [-11.556, 4.032, -7.662], [-9.611, 2.726, -7.659], [-3.849, 4.054, -7.682], [-17.317, 2.766, -7.636], [-13.458, 2.68, -7.589], [-15.362, 4.023, -7.58], [-13.451, 1.316, -5.715], [-9.604, 1.356, -5.754], [-5.766, 1.363, -5.79], [-1.906, 1.399, -5.836], [-17.336, 1.364, -5.756], [-11.522, -0.012, -5.764], [-7.686, -0.004, -5.782], [-3.829, 0.007, -5.778], [-0.012, -0.002, -5.814], [-15.397, 0.018, -5.735], [-11.539, 4.08, -3.846], [-7.693, 4.08, -3.846], [-3.846, 4.08, -3.846], [0.0, 4.08, -3.846], [-15.386, 4.08, -3.846], [-9.616, 2.72, -3.846], [-5.77, 2.72, -3.846], [-1.923, 2.72, -3.846], [-17.309, 2.72, -3.846], [-13.462, 2.72, -3.846], [-9.616, 1.36, -1.923], [-5.77, 1.36, -1.923], [-1.923, 1.36, -1.923], [-17.309, 1.36, -1.923], [-13.462, 1.36, -1.923], [-7.693, 0.0, -1.923], [-3.846, 0.0, -1.923], [-19.232, 0.0, -1.923], [-15.386, 0.0, -1.923], [-11.539, 0.0, -1.923], [-7.693, 4.08, 0.0], [-3.846, 4.08, 0.0], [0.0, 4.08, 0.0], [-15.386, 4.08, 0.0], [-11.539, 4.08, 0.0], [-5.77, 2.72, 0.0], [-1.923, 2.72, 0.0], [-17.309, 2.72, 0.0], [-13.462, 2.72, 0.0], [-9.616, 2.72, 0.0], [-5.77, 1.36, 1.923], [-1.923, 1.36, 1.923], [-17.309, 1.36, 1.923], [-13.462, 1.36, 1.923], [-9.616, 1.36, 1.923], [-3.846, 0.0, 1.923], [-19.232, 0.0, 1.923], [-15.386, 0.0, 1.923], [-11.539, 0.0, 1.923], [-7.693, 0.0, 1.923], [-3.846, 4.08, 3.846], [0.0, 4.08, 3.846], [-15.386, 4.08, 3.846], [-11.539, 4.08, 3.846], [-7.693, 4.08, 3.846], [-1.923, 2.72, 3.846], [-17.309, 2.72, 3.846], [-13.462, 2.72, 3.846], [-9.616, 2.72, 3.846], [-5.77, 2.72, 3.846], [-1.912, 1.397, 5.836], [-17.342, 1.361, 5.756], [-13.458, 1.312, 5.713], [-9.609, 1.352, 5.75], [-5.769, 1.36, 5.789], [-0.018, -0.005, 5.815], [-15.404, 0.015, 5.735], [-11.529, -0.014, 5.763], [-7.689, -0.006, 5.781], [-3.833, 0.003, 5.78], [-15.374, 4.019, 7.58], [-13.471, 2.674, 7.587], [-17.328, 2.76, 7.638], [-3.856, 4.049, 7.684], [-9.621, 2.722, 7.652], [-11.568, 4.023, 7.654], [-5.807, 2.715, 7.73], [-7.704, 4.096, 7.73], [-1.88, 2.761, 7.818], [-19.209, 4.165, 7.832], [-15.344, 5.401, 9.427], [-3.822, 0.102, 9.475], [-9.741, 1.283, 9.488], [-13.463, 1.395, 9.538], [-17.175, 1.452, 9.545], [-11.661, 5.344, 9.576], [-5.81, 1.394, 9.696], [-7.775, 5.418, 9.7], [-1.878, 1.414, 9.785], [-19.111, 0.099, 9.826], [-13.596, 5.067, 11.201], [-13.878, 2.81, 11.379], [-4.132, 4.711, 11.572], [-5.765, 2.887, 11.559], [-16.21, 2.226, 11.552], [-7.906, 3.926, 11.557], [-9.648, 2.21, 11.576], [-15.868, 4.835, 11.653], [-11.479, 4.951, 11.936], [-2.336, 1.989, 12.093], [-18.63, 4.91, 12.139], [-3.877, 3.249, 13.122], [-10.144, 3.67, 13.093], [-17.041, 3.599, 13.082], [-16.915, 0.768, 13.117], [-3.772, 0.643, 13.246], [-10.29, 0.914, 13.228], [-19.119, 2.111, 13.551], [-12.458, 2.26, 13.618], [-1.67, 4.758, 13.761], [-14.435, 5.058, 13.847], [-8.107, 5.027, 13.938], [-5.965, 1.97, 14.024], [-15.66, 2.247, 14.933], [-4.964, 4.726, 15.074], [-9.148, 2.278, 15.072], [-11.403, 4.936, 15.064], [-2.753, 2.085, 15.181], [-17.906, 4.893, 15.14], [-13.506, 3.569, 15.834], [-7.063, 3.502, 16.055], [-0.742, 3.514, 16.082], [-7.092, 0.775, 16.071], [-13.546, 0.868, 16.028], [-0.702, 0.791, 16.14], [-11.406, 2.209, 17.039], [-4.948, 2.128, 17.192], [-17.817, 2.183, 17.051], [-9.233, 4.879, 17.126], [-2.802, 4.842, 17.152], [-15.661, 4.928, 17.065], [-12.463, 4.903, 18.11], [-5.999, 4.851, 18.184], [-18.856, 4.89, 18.212], [-14.623, 2.209, 18.074], [-8.182, 2.156, 18.158], [-1.763, 2.145, 18.248], [-10.311, 0.81, 19.164], [-3.889, 0.764, 19.274], [-16.75, 0.832, 19.209], [-10.316, 3.502, 19.191], [-3.9, 3.51, 19.277], [-16.708, 3.553, 19.168], [-8.17, 4.864, 20.224], [-1.795, 4.901, 20.369], [-14.604, 4.904, 20.214], [-6.026, 2.134, 20.28], [-18.848, 2.201, 20.287], [-12.437, 2.154, 20.213], [-9.231, 2.125, 21.31], [-2.824, 2.174, 21.387], [-15.64, 2.185, 21.248], [-11.371, 4.864, 21.229], [-4.994, 4.869, 21.421], [-17.813, 4.947, 21.362]]}}, {"contact_face": "(110)", "contact_strains_percent": [6.3, 1.5], "area_angstrom2": 104.6, "formula": "Co35Si130Sn48", "electron_barrier_eV": 0.62, "hole_barrier_eV": 0.5, "interface_energy_J_per_m2": 0.64, "rough_electron_barriers_at_the_semiconductors_upper_and_lower_faces_from_the_field_in_its_middle_eV": [0.53, 0.71], "k_mesh": [6, 2, 1], "largest_force_eV_per_angstrom": 0.116, "relaxation_settled": true, "thickest_mixed_layer_angstrom": 1.1, "contact_atoms": 83, "contact_atoms_over_3.6_angstrom_from_the_semiconductors": 43, "structure_from_the_learned_potential": {"lattice_angstrom": [[0.0, 5.44, 0.0], [-19.232, 0.0, 0.0], [5.304, 2.356, 39.022]], "species": ["Sn", "Sn", "Sn", "Sn", "Sn", "Sn", "Sn", "Sn", "Sn", "Sn", "Sn", "Sn", "Co", "Co", "Co", "Co", "Co", "Co", "Co", "Co", "Si", "Si", "Si", "Si", "Si", "Si", "Si", "Si", "Si", "Co", "Si", "Co", "Si", "Si", "Si", "Si", "Si", "Si", "Si", "Si", "Si", "Si", "Si", "Si", "Si", "Si", "Si", "Si", "Si", "Si", "Si", "Si", "Si", "Si", "Si", "Si", "Si", "Si", "Si", "Si", "Si", "Si", "Si", "Si", "Si", "Si", "Si", "Si", "Si", "Si", "Si", "Si", "Si", "Si", "Si", "Si", "Si", "Si", "Si", "Si", "Si", "Si", "Si", "Si", "Si", "Si", "Si", "Si", "Si", "Si", "Si", "Si", "Si", "Si", "Si", "Si", "Si", "Si", "Si", "Si", "Si", "Si", "Si", "Si", "Si", "Si", "Si", "Si", "Si", "Si", "Si", "Si", "Si", "Si", "Si", "Si", "Si", "Si", "Si", "Si", "Si", "Si", "Si", "Si", "Si", "Si", "Si", "Si", "Si", "Si", "Si", "Si", "Si", "Si", "Si", "Si", "Si", "Si", "Si", "Si", "Si", "Si", "Si", "Si", "Si", "Si", "Si", "Si", "Si", "Co", "Si", "Si", "Si", "Co", "Co", "Co", "Co", "Co", "Co", "Co", "Co", "Sn", "Sn", "Sn", "Sn", "Sn", "Sn", "Sn", "Sn", "Sn", "Sn", "Sn", "Sn", "Sn", "Sn", "Sn", "Sn", "Co", "Co", "Co", "Co", "Co", "Co", "Co", "Co", "Sn", "Sn", "Sn", "Sn", "Sn", "Sn", "Sn", "Sn", "Sn", "Sn", "Sn", "Sn", "Sn", "Sn", "Sn", "Sn", "Co", "Co", "Co", "Co", "Co", "Co", "Co", "Co", "Sn", "Sn", "Sn", "Sn"], "cartesian_positions_angstrom": [[-0.28, 2.255, -15.382], [-1.787, 5.07, -15.396], [-6.433, 2.326, -15.231], [-9.658, 2.323, -15.169], [-14.771, 5.037, -15.151], [-4.916, 4.962, -15.239], [-16.352, 2.332, -15.14], [-11.372, 5.138, -15.003], [-12.576, 2.696, -13.381], [-7.881, 5.03, -13.461], [-3.433, 2.267, -13.471], [-18.053, 4.857, -13.364], [-1.131, 3.663, -13.364], [-3.225, 5.052, -13.268], [-7.89, 2.339, -13.164], [-18.214, 2.208, -13.165], [-15.946, 0.786, -13.075], [-13.448, 5.241, -13.005], [-5.658, 0.856, -13.089], [-10.124, 3.51, -12.95], [-9.85, 1.421, -12.135], [-11.458, 5.015, -11.936], [-0.952, 2.041, -11.927], [-14.24, 1.493, -11.768], [-6.037, 2.605, -11.742], [-15.278, 4.519, -11.705], [-1.238, 5.122, -11.723], [-4.809, 4.611, -11.778], [-16.602, 2.467, -11.676], [-2.723, 3.575, -11.244], [-8.687, 3.336, -11.167], [-7.679, 1.237, -11.057], [-5.745, 1.124, -9.788], [-3.61, 5.263, -9.73], [-0.112, 0.272, -9.688], [-2.103, 1.765, -9.719], [-7.876, 5.002, -9.663], [-11.521, 0.084, -9.637], [-17.251, 1.436, -9.623], [-9.496, 1.321, -9.56], [-13.517, 1.335, -9.527], [-15.409, 5.388, -9.492], [-5.703, 2.576, -7.793], [-0.041, 4.203, -7.788], [-11.505, 4.082, -7.744], [-13.467, 2.771, -7.691], [-17.371, 2.775, -7.697], [-9.581, 2.698, -7.661], [-3.87, 4.09, -7.686], [-15.417, 4.056, -7.608], [-1.934, 2.812, -7.643], [-7.61, 3.959, -7.626], [-13.447, 1.365, -5.783], [-9.61, 1.324, -5.758], [-5.746, 1.361, -5.773], [-1.92, 1.37, -5.776], [-17.341, 1.388, -5.777], [-11.534, -0.021, -5.786], [-7.658, -0.012, -5.774], [-3.851, 0.003, -5.763], [-0.008, 0.009, -5.779], [-15.4, 0.037, -5.749], [-11.539, 4.08, -3.846], [-7.693, 4.08, -3.846], [-3.846, 4.08, -3.846], [0.0, 4.08, -3.846], [-15.386, 4.08, -3.846], [-9.616, 2.72, -3.846], [-5.77, 2.72, -3.846], [-1.923, 2.72, -3.846], [-17.309, 2.72, -3.846], [-13.462, 2.72, -3.846], [-9.616, 1.36, -1.923], [-5.77, 1.36, -1.923], [-1.923, 1.36, -1.923], [-17.309, 1.36, -1.923], [-13.462, 1.36, -1.923], [-7.693, 0.0, -1.923], [-3.846, 0.0, -1.923], [-19.232, 0.0, -1.923], [-15.386, 0.0, -1.923], [-11.539, 0.0, -1.923], [-7.693, 4.08, 0.0], [-3.846, 4.08, 0.0], [0.0, 4.08, 0.0], [-15.386, 4.08, 0.0], [-11.539, 4.08, 0.0], [-5.77, 2.72, 0.0], [-1.923, 2.72, 0.0], [-17.309, 2.72, 0.0], [-13.462, 2.72, 0.0], [-9.616, 2.72, 0.0], [-5.77, 1.36, 1.923], [-1.923, 1.36, 1.923], [-17.309, 1.36, 1.923], [-13.462, 1.36, 1.923], [-9.616, 1.36, 1.923], [-3.846, 0.0, 1.923], [-19.232, 0.0, 1.923], [-15.386, 0.0, 1.923], [-11.539, 0.0, 1.923], [-7.693, 0.0, 1.923], [-3.846, 4.08, 3.846], [0.0, 4.08, 3.846], [-15.386, 4.08, 3.846], [-11.539, 4.08, 3.846], [-7.693, 4.08, 3.846], [-1.923, 2.72, 3.846], [-17.309, 2.72, 3.846], [-13.462, 2.72, 3.846], [-9.616, 2.72, 3.846], [-5.77, 2.72, 3.846], [-1.924, 1.328, 5.749], [-17.325, 1.379, 5.829], [-13.467, 1.364, 5.775], [-9.623, 1.356, 5.745], [-5.764, 1.356, 5.753], [0.01, -0.026, 5.82], [-15.411, 0.001, 5.777], [-11.541, 0.015, 5.748], [-7.688, 0.024, 5.739], [-3.86, -0.021, 5.779], [-9.595, 2.765, 7.616], [-7.686, 4.078, 7.619], [-13.423, 2.794, 7.658], [-1.957, 2.699, 7.646], [-15.396, 4.043, 7.678], [-3.888, 4.041, 7.708], [-5.822, 2.668, 7.694], [-11.506, 4.147, 7.695], [-19.238, 4.038, 7.781], [-17.324, 2.659, 7.855], [-15.294, 0.037, 9.506], [-2.023, 1.355, 9.549], [-9.459, 1.454, 9.553], [-11.459, 0.183, 9.552], [-13.446, 1.492, 9.578], [-5.909, 1.256, 9.603], [-3.971, 5.41, 9.627], [-7.804, 5.211, 9.653], [-0.176, 5.305, 9.818], [-17.299, 1.246, 9.828], [-0.788, 2.691, 11.08], [-8.625, 3.358, 11.201], [-14.61, 4.786, 11.602], [-10.935, 4.78, 11.676], [-5.82, 2.359, 11.677], [-13.797, 2.496, 11.708], [-4.574, 4.472, 11.722], [-18.518, 1.102, 11.719], [-9.558, 1.285, 12.065], [-0.993, 5.074, 12.133], [-16.453, 1.758, 12.259], [-12.714, 4.249, 12.9], [-7.686, 2.139, 12.982], [-10.069, 3.242, 13.051], [-5.274, 0.694, 13.158], [-14.541, 0.858, 13.145], [-2.92, 4.73, 13.212], [-0.772, 3.121, 13.2], [-15.278, 3.405, 13.215], [-17.628, 4.463, 13.228], [-3.067, 1.982, 13.307], [-7.479, 4.827, 13.504], [-12.102, 1.691, 13.61], [-10.834, 4.639, 15.14], [-19.046, 1.813, 15.127], [-9.19, 1.963, 15.206], [-6.058, 2.087, 15.202], [-14.047, 4.683, 15.164], [-4.535, 4.707, 15.245], [-1.382, 4.621, 15.285], [-15.755, 1.889, 15.229], [-7.665, 4.733, 16.584], [-2.961, 1.956, 16.594], [-17.455, 4.614, 16.386], [-12.442, 1.944, 16.606], [-7.643, 2.018, 17.385], [-2.989, 4.648, 17.427], [-17.409, 1.9, 17.179], [-12.453, 4.657, 17.26], [-10.038, 3.328, 17.377], [-5.335, 0.608, 17.419], [-0.595, 3.265, 17.394], [-14.864, 0.587, 17.3], [-10.051, 0.597, 18.057], [-5.326, 3.33, 18.126], [-0.549, 0.57, 18.019], [-14.948, 3.327, 17.916], [-8.496, 3.334, 19.578], [-3.736, 0.61, 19.563], [-18.138, 3.29, 19.416], [-13.294, 0.576, 19.447], [-6.911, 0.618, 19.603], [-2.128, 3.302, 19.541], [-16.554, 0.562, 19.358], [-11.692, 3.314, 19.482], [-5.35, 3.338, 21.077], [-0.509, 0.601, 20.94], [-14.922, 3.266, 20.842], [-10.1, 0.582, 21.015], [-5.284, 0.631, 21.745], [-0.467, 3.298, 21.638], [-14.974, 0.54, 21.493], [-10.146, 3.317, 21.675], [-7.717, 1.983, 21.789], [-2.849, 4.688, 21.674], [-17.35, 1.905, 21.534], [-12.53, 4.667, 21.605], [-7.721, 4.728, 22.618], [-2.881, 1.985, 22.476], [-17.323, 4.659, 22.353], [-12.538, 1.925, 22.432]]}, "structure_relaxed_in_r2scan": {"lattice_angstrom": [[0.0, 5.44, 0.0], [-19.232, 0.0, 0.0], [5.308, 2.335, 39.047]], "species": ["Sn", "Sn", "Sn", "Sn", "Sn", "Sn", "Sn", "Sn", "Sn", "Sn", "Sn", "Sn", "Co", "Co", "Co", "Co", "Co", "Co", "Co", "Co", "Si", "Si", "Si", "Si", "Si", "Si", "Si", "Si", "Si", "Co", "Si", "Co", "Si", "Si", "Si", "Si", "Si", "Si", "Si", "Si", "Si", "Si", "Si", "Si", "Si", "Si", "Si", "Si", "Si", "Si", "Si", "Si", "Si", "Si", "Si", "Si", "Si", "Si", "Si", "Si", "Si", "Si", "Si", "Si", "Si", "Si", "Si", "Si", "Si", "Si", "Si", "Si", "Si", "Si", "Si", "Si", "Si", "Si", "Si", "Si", "Si", "Si", "Si", "Si", "Si", "Si", "Si", "Si", "Si", "Si", "Si", "Si", "Si", "Si", "Si", "Si", "Si", "Si", "Si", "Si", "Si", "Si", "Si", "Si", "Si", "Si", "Si", "Si", "Si", "Si", "Si", "Si", "Si", "Si", "Si", "Si", "Si", "Si", "Si", "Si", "Si", "Si", "Si", "Si", "Si", "Si", "Si", "Si", "Si", "Si", "Si", "Si", "Si", "Si", "Si", "Si", "Si", "Si", "Si", "Si", "Si", "Si", "Si", "Si", "Si", "Si", "Si", "Si", "Si", "Co", "Si", "Si", "Si", "Co", "Co", "Co", "Co", "Co", "Co", "Co", "Co", "Sn", "Sn", "Sn", "Sn", "Sn", "Sn", "Sn", "Sn", "Sn", "Sn", "Sn", "Sn", "Sn", "Sn", "Sn", "Sn", "Co", "Co", "Co", "Co", "Co", "Co", "Co", "Co", "Sn", "Sn", "Sn", "Sn", "Sn", "Sn", "Sn", "Sn", "Sn", "Sn", "Sn", "Sn", "Sn", "Sn", "Sn", "Sn", "Co", "Co", "Co", "Co", "Co", "Co", "Co", "Co", "Sn", "Sn", "Sn", "Sn"], "cartesian_positions_angstrom": [[-0.242, 2.268, -15.392], [-1.776, 5.065, -15.393], [-6.413, 2.322, -15.259], [-9.641, 2.367, -15.164], [-14.763, 5.056, -15.155], [-4.901, 4.979, -15.256], [-16.35, 2.336, -15.148], [-11.416, 5.147, -15.041], [-12.575, 2.728, -13.382], [-7.833, 5.02, -13.441], [-3.434, 2.291, -13.572], [-18.04, 4.846, -13.352], [-1.116, 3.641, -13.38], [-3.187, 5.074, -13.253], [-7.844, 2.359, -13.171], [-18.238, 2.174, -13.131], [-15.945, 0.795, -13.084], [-13.454, 5.224, -13.015], [-5.611, 0.859, -13.1], [-10.117, 3.484, -12.913], [-9.82, 1.386, -12.188], [-11.465, 4.998, -11.917], [-1.034, 2.009, -11.959], [-14.224, 1.476, -11.792], [-5.993, 2.568, -11.719], [-15.271, 4.518, -11.728], [-1.213, 5.094, -11.731], [-4.798, 4.608, -11.806], [-16.59, 2.461, -11.686], [-2.731, 3.564, -11.265], [-8.687, 3.315, -11.147], [-7.72, 1.226, -11.065], [-5.782, 1.14, -9.748], [-3.649, 5.26, -9.73], [-0.122, 0.254, -9.688], [-2.118, 1.753, -9.715], [-7.893, 5.011, -9.641], [-11.528, 0.111, -9.627], [-17.255, 1.432, -9.63], [-9.492, 1.324, -9.53], [-13.539, 1.335, -9.534], [-15.425, 5.37, -9.501], [-5.72, 2.572, -7.767], [-0.043, 4.195, -7.779], [-11.51, 4.091, -7.75], [-13.471, 2.775, -7.703], [-17.38, 2.763, -7.697], [-9.585, 2.707, -7.645], [-3.884, 4.085, -7.684], [-15.428, 4.046, -7.61], [-1.944, 2.804, -7.64], [-7.615, 3.965, -7.609], [-13.452, 1.369, -5.791], [-9.62, 1.328, -5.751], [-5.75, 1.355, -5.759], [-1.926, 1.368, -5.77], [-17.349, 1.382, -5.776], [-11.541, -0.02, -5.79], [-7.667, -0.004, -5.765], [-3.856, 0.0, -5.762], [-0.016, 0.006, -5.776], [-15.403, 0.035, -5.753], [-11.539, 4.08, -3.846], [-7.693, 4.08, -3.846], [-3.846, 4.08, -3.846], [0.0, 4.08, -3.846], [-15.386, 4.08, -3.846], [-9.616, 2.72, -3.846], [-5.77, 2.72, -3.846], [-1.923, 2.72, -3.846], [-17.309, 2.72, -3.846], [-13.462, 2.72, -3.846], [-9.616, 1.36, -1.923], [-5.77, 1.36, -1.923], [-1.923, 1.36, -1.923], [-17.309, 1.36, -1.923], [-13.462, 1.36, -1.923], [-7.693, 0.0, -1.923], [-3.846, 0.0, -1.923], [-19.232, 0.0, -1.923], [-15.386, 0.0, -1.923], [-11.539, 0.0, -1.923], [-7.693, 4.08, 0.0], [-3.846, 4.08, 0.0], [0.0, 4.08, 0.0], [-15.386, 4.08, 0.0], [-11.539, 4.08, 0.0], [-5.77, 2.72, 0.0], [-1.923, 2.72, 0.0], [-17.309, 2.72, 0.0], [-13.462, 2.72, 0.0], [-9.616, 2.72, 0.0], [-5.77, 1.36, 1.923], [-1.923, 1.36, 1.923], [-17.309, 1.36, 1.923], [-13.462, 1.36, 1.923], [-9.616, 1.36, 1.923], [-3.846, 0.0, 1.923], [-19.232, 0.0, 1.923], [-15.386, 0.0, 1.923], [-11.539, 0.0, 1.923], [-7.693, 0.0, 1.923], [-3.846, 4.08, 3.846], [0.0, 4.08, 3.846], [-15.386, 4.08, 3.846], [-11.539, 4.08, 3.846], [-7.693, 4.08, 3.846], [-1.923, 2.72, 3.846], [-17.309, 2.72, 3.846], [-13.462, 2.72, 3.846], [-9.616, 2.72, 3.846], [-5.77, 2.72, 3.846], [-1.931, 1.336, 5.757], [-17.318, 1.382, 5.825], [-13.461, 1.364, 5.778], [-9.615, 1.367, 5.747], [-5.766, 1.368, 5.755], [0.011, -0.016, 5.823], [-15.406, 0.006, 5.773], [-11.528, 0.019, 5.746], [-7.683, 0.028, 5.738], [-3.871, -0.017, 5.777], [-9.585, 2.778, 7.617], [-7.675, 4.085, 7.62], [-13.421, 2.796, 7.662], [-1.96, 2.726, 7.644], [-15.397, 4.052, 7.679], [-3.89, 4.057, 7.708], [-5.818, 2.671, 7.695], [-11.507, 4.152, 7.689], [-19.234, 4.055, 7.792], [-17.327, 2.672, 7.85], [-15.303, 0.038, 9.519], [-2.055, 1.371, 9.526], [-9.471, 1.46, 9.573], [-11.462, 0.188, 9.54], [-13.451, 1.49, 9.583], [-5.909, 1.262, 9.609], [-3.974, 5.402, 9.641], [-7.808, 5.225, 9.651], [-0.183, 5.389, 9.787], [-17.314, 1.283, 9.811], [-0.809, 2.603, 11.128], [-8.61, 3.358, 11.214], [-14.652, 4.766, 11.621], [-10.939, 4.777, 11.674], [-5.801, 2.346, 11.688], [-13.795, 2.507, 11.722], [-4.584, 4.457, 11.737], [-18.483, 1.103, 11.714], [-9.548, 1.29, 12.093], [-0.942, 5.03, 12.093], [-16.429, 1.669, 12.365], [-12.711, 4.24, 12.896], [-7.658, 2.137, 12.991], [-10.042, 3.275, 13.058], [-5.253, 0.677, 13.153], [-14.48, 0.842, 13.143], [-2.89, 4.714, 13.169], [-0.747, 3.124, 13.212], [-15.281, 3.375, 13.226], [-17.621, 4.451, 13.241], [-3.045, 1.954, 13.303], [-7.491, 4.838, 13.498], [-12.093, 1.74, 13.643], [-10.808, 4.633, 15.166], [-19.06, 1.808, 15.146], [-9.141, 1.978, 15.211], [-6.029, 2.065, 15.216], [-14.007, 4.675, 15.17], [-4.526, 4.688, 15.23], [-1.392, 4.603, 15.284], [-15.709, 1.858, 15.245], [-7.66, 4.714, 16.582], [-2.963, 1.938, 16.612], [-17.463, 4.585, 16.361], [-12.413, 1.939, 16.62], [-7.615, 2.016, 17.412], [-3.006, 4.631, 17.423], [-17.4, 1.902, 17.169], [-12.406, 4.664, 17.279], [-10.008, 3.299, 17.38], [-5.344, 0.582, 17.43], [-0.603, 3.268, 17.403], [-14.814, 0.586, 17.322], [-10.031, 0.575, 18.059], [-5.325, 3.328, 18.129], [-0.523, 0.565, 18.021], [-14.923, 3.332, 17.917], [-8.484, 3.315, 19.592], [-3.742, 0.586, 19.582], [-18.12, 3.289, 19.406], [-13.273, 0.564, 19.47], [-6.904, 0.6, 19.619], [-2.115, 3.306, 19.553], [-16.538, 0.558, 19.35], [-11.674, 3.296, 19.498], [-5.344, 3.32, 21.104], [-0.498, 0.607, 20.96], [-14.926, 3.254, 20.861], [-10.079, 0.563, 21.041], [-5.307, 0.61, 21.795], [-0.422, 3.307, 21.638], [-14.964, 0.512, 21.517], [-10.128, 3.297, 21.709], [-7.743, 1.956, 21.774], [-2.848, 4.681, 21.692], [-17.324, 1.918, 21.541], [-12.485, 4.673, 21.623], [-7.721, 4.704, 22.639], [-2.869, 1.98, 22.5], [-17.308, 4.664, 22.332], [-12.53, 1.927, 22.442]]}}], "run_times": ["structure search with the learned potential PET-MAD, 5 runs (175 to 238 atoms): 587 to 1,180 s each on 16 vCPUs (AMD EPYC, Intel Xeon).", "r²SCAN relaxation in our DFT code, 2 runs (210 to 213 atoms): 431 to 588 s each on 16 vCPUs (AMD EPYC, Intel Xeon).", "r²SCAN single point in our DFT code (210 atoms): 733 s on 60 vCPUs (AMD EPYC).", "r²SCAN single point in our DFT code (213 atoms): 199 s on 60 vCPUs (AMD EPYC)."]}